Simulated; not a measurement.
{"material": "amorphous Zr₀.₆Ti₀.₄O₂ on 4H-SiC", "family": "amorphous insulators on GaN and silicon carbide", "design": {"channel": "4H-SiC", "host": "Zr", "guest": "Ti", "share": 0.4, "nitrogen": 0}, "what": "one cell of amorphous Zr₀.₆Ti₀.₄O₂", "formula": "Ti14Zr21O70", "method": "Quenched from the melt with the learned potential PET-MAD, which also gave the vibrations, and relaxed with its cell in r²SCAN (our DFT code). The gap with vibrations is from one snapshot, so its difference from the gap at rest is noisy. A gap is at Γ. It passes over one filled level for every 20 anions, and up to as many empty ones that are spread over fewer than ten atoms. The optical permittivity is from r²SCAN in VASP.", "check_against_measurements": {"summary": "Barriers for holes were compared with 18 photoemission values from three groups, mostly of simple oxides on GaN. A change of insulator within one group's values was 0.63 eV off, against 1.03 eV for predicting no change, but among the metal oxides alone it was hardly better than predicting no change. Barriers for electrons failed the same check (1.6 eV off, no better than no change), and oxynitrides, the interface's own dipole and the other properties are unchecked.", "properties": {"barrier for holes": {"bar": "missed, with an error in a change of 0.63 eV, where 0.5 was allowed and predicting no change gives 1.03", "least_change_taken_as_resolved": "0.65 eV"}}, "failed": {"barrier for electrons": "an error in a change of 1.63 eV, against a bar of 0.50 and 1.60 for predicting no change"}}, "known_limit": "Against 12 measured cases on GaN and SiC, ten of this method's conduction edges were within about 0.8 eV, as often high as low. MgO's was about 3 eV too low, and that of an oxide of Al and Ti 1.5 eV too high. So a change in the barrier for electrons between insulators was no better than predicting none.", "caveats": ["By our own rule, a cell is partly crystallised if its cations' strongest Bragg peak is over half a perfect crystal's. Glassy ones have 0.15 to 0.4 of it, and some lie between.", "The hybrid's gaps of these glasses can miss those of real films by about 2 eV either way. Silica's is 9.9 eV against a measured 8.9 (Afanas'ev and Stesmans, 2000), and MgO's barriers on GaN are 2.3 eV for holes and 0.1 for electrons, against a measured 1.2 and 2.8 (Supardan and colleagues, 2019)."], "quench_ps": 15.0, "partly_crystallised": false, "density_g_cm3": 4.661, "optical_permittivity_zz": 4.783, "gap_ev": {"r2scan": 3.536, "hse06": 4.745, "dielectric_dependent_pbe0": 5.114, "dielectric_dependent_pbe0_with_vibrations": 5.218}, "cations": {"Ti": {"anions_around": 5.357, "median_bond_angstrom": 1.913}, "Zr": {"anions_around": 6.619, "median_bond_angstrom": 2.134}}, "largest_force_left_ev_angstrom": 0.054, "structure_from_learned_potential": {"lattice_angstrom": [[10.993, 0.0, 0.0], [0.0, 10.993, 0.0], [0.0, 0.0, 10.993]], "sites_fractional": [["O", 0.2537, 0.9083, 0.697], ["O", 0.7289, 0.4664, 0.5239], ["O", 0.3268, 0.2283, 0.1926], ["O", 0.0358, 1.0, 0.7758], ["O", 0.4475, 0.0299, 0.2217], ["O", 0.7138, 0.3839, 0.7701], ["Ti", 0.6102, 0.5883, 0.5364], ["Zr", 0.6675, 0.292, 0.598], ["Zr", 0.4781, 0.227, 0.3084], ["Ti", 0.0456, 0.572, 0.9314], ["Ti", 0.1527, 0.3167, 0.0193], ["Ti", 0.4804, 0.8693, 0.1994], ["Zr", 0.0087, 0.797, 0.0872], ["O", 0.9124, 0.9298, 0.9887], ["O", 0.2235, 0.3824, 0.6861], ["O", 0.0723, 0.733, 0.6403], ["Zr", 0.538, 0.8799, 0.4697], ["O", 0.8183, 0.2452, 0.5007], ["O", 0.0456, 0.9556, 0.4765], ["Zr", 0.0469, 0.0605, 0.9617], ["O", 0.9028, 0.1692, 0.9979], ["O", 0.5921, 0.8078, 0.0936], ["Zr", 0.7836, 0.1593, 0.1567], ["Ti", 0.7467, 0.8896, 0.007], ["O", 0.1766, 0.6002, 0.8331], ["O", 0.4583, 0.7477, 0.5828], ["O", 0.6816, 0.03, 0.057], ["O", 0.8884, 0.5021, 0.2957], ["O", 0.4444, 0.6975, 0.8789], ["O", 0.6451, 0.1937, 0.2597], ["Zr", 0.5891, 0.6285, 0.0175], ["Zr", 0.0992, 0.2423, 0.6916], ["O", 0.2276, 0.8014, 0.4585], ["Zr", 0.8093, 0.6416, 0.8015], ["O", 0.8511, 0.7936, 0.6978], ["O", 0.0614, 0.7495, 0.2674], ["O", 0.0398, 0.576, 0.4538], ["O", 0.6379, 0.9004, 0.3111], ["Ti", 0.6165, 0.0933, 0.8583], ["O", 0.6376, 0.8967, 0.627], ["O", 0.155, 0.4037, 0.2003], ["O", 0.8033, 0.3446, 0.1144], ["O", 0.1229, 0.1765, 0.1157], ["Zr", 0.3449, 0.4625, 0.171], ["O", 0.4707, 0.5291, 0.4732], ["O", 0.2691, 0.1336, 0.6733], ["O", 0.6489, 0.7012, 0.4315], ["Ti", 0.8126, 0.5065, 0.1399], ["O", 0.5232, 0.2728, 0.4881], ["O", 0.5018, 0.3836, 0.692], ["Ti", 0.9343, 0.1091, 0.4445], ["O", 0.1044, 0.9523, 0.1139], ["O", 0.8852, 0.0804, 0.2908], ["Zr", 0.1644, 0.2409, 0.3148], ["O", 0.2872, 0.4027, 0.0035], ["O", 0.9904, 0.2839, 0.3531], ["O", 0.8575, 0.7821, 0.3892], ["O", 0.2675, 0.0485, 0.9508], ["O", 0.9498, 0.711, 0.9156], ["O", 0.684, 0.606, 0.1859], ["Ti", 0.3482, 0.0704, 0.811], ["O", 0.8406, 0.0243, 0.5524], ["O", 0.9523, 0.5262, 0.7809], ["O", 0.0983, 0.1633, 0.5168], ["O", 0.1557, 0.8311, 0.92], ["O", 0.018, 0.392, 0.5947], ["Zr", 0.3688, 0.3969, 0.5644], ["Zr", 0.2945, 0.72, 0.9837], ["Zr", 0.9029, 0.4088, 0.4555], ["Zr", 0.271, 0.043, 0.146], ["O", 0.4113, 0.0041, 0.4856], ["O", 0.7415, 0.9756, 0.8436], ["Ti", 0.7897, 0.942, 0.6823], ["Zr", 0.8478, 0.3245, 0.898], ["O", 0.7633, 0.539, 0.9648], ["Ti", 0.5589, 0.3478, 0.8493], ["O", 0.9288, 0.2452, 0.7637], ["Ti", 0.113, 0.8539, 0.7598], ["O", 0.4365, 0.7799, 0.3368], ["O", 0.4154, 0.62, 0.1005], ["O", 0.2146, 0.062, 0.3291], ["Ti", 0.7363, 0.7648, 0.2881], ["O", 0.2665, 0.5833, 0.3095], ["O", 0.137, 0.2212, 0.88], ["Zr", 0.0302, 0.7784, 0.4543], ["O", 0.0153, 0.4067, 0.9729], ["O", 0.2979, 0.3088, 0.4185], ["O", 0.4598, 0.1918, 0.8556], ["O", 0.6457, 0.6384, 0.6988], ["O", 0.8255, 0.8053, 0.1441], ["O", 0.6526, 0.1423, 0.7068], ["Zr", 0.1136, 0.544, 0.6514], ["O", 0.273, 0.5685, 0.563], ["O", 0.9558, 0.5922, 0.1068], ["O", 0.6813, 0.7568, 0.8963], ["Zr", 0.2291, 0.0076, 0.52], ["Zr", 0.0718, 0.5658, 0.2591], ["Ti", 0.33, 0.6744, 0.4367], ["O", 0.6726, 0.2362, 0.935], ["O", 0.4902, 0.3932, 0.2405], ["O", 0.5301, 0.4621, 0.9535], ["O", 0.3385, 0.8596, 0.1036], ["O", 0.1578, 0.6372, 0.0717], ["O", 0.4863, 0.9629, 0.821], ["Zr", 0.5323, 0.7872, 0.7484]]}, "structure_after_r2scan": {"lattice_angstrom": [[10.982, -0.037, -0.326], [-0.037, 11.215, -0.071], [-0.326, -0.071, 10.73]], "sites_fractional": [["O", 0.2751, 0.9183, 0.7155], ["O", 0.7284, 0.4765, 0.5419], ["O", 0.3185, 0.2082, 0.1983], ["O", 0.9952, 0.9891, 0.7751], ["O", 0.4484, 0.0164, 0.2379], ["O", 0.7132, 0.3858, 0.7799], ["Ti", 0.6071, 0.5928, 0.5429], ["Zr", 0.6685, 0.3006, 0.604], ["Zr", 0.4774, 0.2205, 0.3068], ["Ti", 0.0449, 0.564, 0.9424], ["Ti", 0.1593, 0.3016, 0.0112], ["Ti", 0.4827, 0.8613, 0.1943], ["Zr", 0.0086, 0.7882, 0.0995], ["O", 0.9059, 0.9243, 0.0035], ["O", 0.2286, 0.3775, 0.6846], ["O", 0.0935, 0.7243, 0.6559], ["Zr", 0.5591, 0.8738, 0.4658], ["O", 0.8091, 0.2712, 0.4775], ["O", 0.0787, 0.9305, 0.555], ["Zr", 0.0364, 0.0481, 0.9629], ["O", 0.8992, 0.1646, 0.9887], ["O", 0.5836, 0.8144, 0.0754], ["Zr", 0.7691, 0.1772, 0.1389], ["Ti", 0.7409, 0.8872, 0.0097], ["O", 0.1829, 0.5865, 0.8489], ["O", 0.4697, 0.7432, 0.5739], ["O", 0.6758, 0.0322, 0.0445], ["O", 0.8535, 0.5589, 0.3116], ["O", 0.4381, 0.7094, 0.8677], ["O", 0.6399, 0.1852, 0.2543], ["Zr", 0.58, 0.6337, 0.0047], ["Zr", 0.0971, 0.2454, 0.6777], ["O", 0.2406, 0.7991, 0.4557], ["Zr", 0.8105, 0.6423, 0.803], ["O", 0.8621, 0.7868, 0.6977], ["O", 0.0594, 0.731, 0.2771], ["O", 0.0391, 0.5824, 0.4692], ["O", 0.6501, 0.8805, 0.3045], ["Ti", 0.6205, 0.0924, 0.8592], ["O", 0.653, 0.891, 0.6315], ["O", 0.1689, 0.3976, 0.1809], ["O", 0.801, 0.3567, 0.1268], ["O", 0.1159, 0.1676, 0.1126], ["Zr", 0.3491, 0.4672, 0.1578], ["O", 0.47, 0.5278, 0.4677], ["O", 0.2564, 0.1319, 0.662], ["O", 0.6656, 0.6993, 0.4426], ["Ti", 0.7992, 0.5163, 0.14], ["O", 0.5199, 0.2745, 0.4867], ["O", 0.5044, 0.3823, 0.6919], ["Ti", 0.8971, 0.1343, 0.4446], ["O", 0.1068, 0.9422, 0.1162], ["O", 0.8963, 0.1235, 0.2758], ["Zr", 0.1465, 0.2401, 0.3057], ["O", 0.2962, 0.3793, 0.9934], ["O", 0.0129, 0.3726, 0.3357], ["O", 0.874, 0.8048, 0.404], ["O", 0.2714, 0.0492, 0.9544], ["O", 0.9467, 0.7005, 0.9336], ["O", 0.6614, 0.6079, 0.1783], ["Ti", 0.3452, 0.0665, 0.8118], ["O", 0.8327, 0.0251, 0.5429], ["O", 0.9515, 0.5322, 0.7807], ["O", 0.0561, 0.1769, 0.4925], ["O", 0.1454, 0.8344, 0.9008], ["O", 0.0138, 0.4001, 0.6002], ["Zr", 0.3671, 0.3991, 0.5587], ["Zr", 0.2837, 0.7229, 0.9661], ["Zr", 0.8953, 0.4422, 0.4566], ["Zr", 0.27, 0.0316, 0.1548], ["O", 0.4296, 0.9902, 0.5001], ["O", 0.7447, 0.9779, 0.8376], ["Ti", 0.8218, 0.94, 0.6911], ["Zr", 0.8582, 0.3127, 0.8829], ["O", 0.7539, 0.5542, 0.9671], ["Ti", 0.5577, 0.3426, 0.8564], ["O", 0.9169, 0.242, 0.7361], ["Ti", 0.1142, 0.8713, 0.7347], ["O", 0.4433, 0.7696, 0.3321], ["O", 0.4064, 0.621, 0.0851], ["O", 0.2066, 0.0593, 0.3408], ["Ti", 0.756, 0.7475, 0.3013], ["O", 0.2679, 0.5762, 0.3079], ["O", 0.1246, 0.2043, 0.8677], ["Zr", 0.0461, 0.7712, 0.4648], ["O", 0.0233, 0.3949, 0.958], ["O", 0.2799, 0.3048, 0.4201], ["O", 0.4613, 0.1905, 0.8543], ["O", 0.6372, 0.6364, 0.7103], ["O", 0.8227, 0.7859, 0.1454], ["O", 0.6536, 0.1565, 0.7102], ["Zr", 0.1258, 0.5399, 0.6618], ["O", 0.2777, 0.5671, 0.5652], ["O", 0.9624, 0.5582, 0.112], ["O", 0.6839, 0.7654, 0.89], ["Zr", 0.2501, 0.998, 0.5184], ["Zr", 0.077, 0.5434, 0.269], ["Ti", 0.3417, 0.6726, 0.4365], ["O", 0.6774, 0.2386, 0.9466], ["O", 0.4822, 0.3842, 0.2396], ["O", 0.5275, 0.4585, 0.958], ["O", 0.3358, 0.8569, 0.0984], ["O", 0.1522, 0.65, 0.0719], ["O", 0.4931, 0.9705, 0.823], ["Zr", 0.5364, 0.7998, 0.748]]}, "run_times": ["r²SCAN and HSE06 on the channel's crystal in our DFT code (8 atoms): 8 s on 16 vCPUs (Intel Xeon).", "melt, quench and vibrations of the glass with PET-MAD, 6 runs (105 atoms): 2,204 to 2,506 s each on 4 vCPUs (AMD EPYC).", "r²SCAN relaxation of the glass in our DFT code, 6 runs (105 atoms): 229 to 558 s each on 16 vCPUs (AMD EPYC).", "levels of the glass in our DFT code, once with HSE06 and twice with dielectric-dependent PBE0, 6 runs (105 atoms): 241 to 384 s each on 16 vCPUs (AMD EPYC).", "melt and quench of the insulator on the channel with PET-MAD, 10 runs (270 atoms): 1,006 to 1,803 s each on 16 vCPUs (AMD EPYC, Intel Xeon).", "r²SCAN relaxation of the stack in our DFT code, 10 runs (366 atoms): 230 to 460 s each on 16 vCPUs (AMD EPYC, Intel Xeon)."]}